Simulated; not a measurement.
{"step": "Pt(CH3)(Cp)* → Pt(CH3)* + (Cp)*", "abbreviations": {"Cp": "cyclopentadienyl, C5H5"}, "face": "PtSi(011)", "about": "Part of a network of reactions for the thermal atomic layer deposition of PtSi on itself. The slab was cut from the crystal at rev-vdW-DF2's lattice (a = 5.657, b = 3.626, c = 5.967 Å), and is 8.2 Å thick, with its lowest 50% of atoms held and Si outermost. In rev-vdW-DF2 it had the lowest surface energy of 37 endings of 9 low-index faces that aren't polar, each in its smallest cell, at chemical potentials midway between those of the film's equilibria with its two neighbouring solids. In rev-vdW-DF2's tests of this slab with Cl, CO and an adatom, a finer k-mesh than the energies' moved an energy of adsorption by up to 0.02 eV (1.4%), and more held layers by 0.11 eV (9.7%), where the percentages are of those energies' mean size.", "method": "Plane-wave PAW DFT in our DFT code. rev-vdW-DF2 made the structures and vibrations, from starts that learned potentials proposed, and r²SCAN+rVV10, optB88-vdW and RPBE are single points on those structures. optB88-vdW is close kin to rev-vdW-DF2, so their agreement shows little, and RPBE has no dispersion, so it binds large fragments too weakly. A star marks what is adsorbed. Each fragment is alone in its cell on a clean face, where a film that grows is crowded and rough. Energies are electronic, with no zero-point energy unless they say so. The slab is Pt48Si48, with its lowest 48 atoms held, in a cell of 1.58 nm² by 25 Å, with a dipole correction. Its k-mesh is 2×2 shifted for structures and 2×2 shifted for energies, which are extrapolated from a Gaussian smearing of 0.2 eV. Each energy had a search for lower electronic states. rev-vdW-DF2's also tested for a magnet, and the other methods have spin only where it found one. Wavenumbers are with the slab held still, so by the reduced mass the stretch of a bond to one of its atoms is too low, by up to about half where that atom is much the lighter. Reactants and products are each at their lowest found, and apart, from runs that aren't among those timed here. Atoms count as bonded within 1.22 times the sum of their covalent radii plus 0.1 Å, and hollows of different stacking aren't told apart.", "search": "The learned potential PET-MAD began 32 scans, and refined the lowest, which it also tried at 24 other places. Another learned potential climbed from 32 copies of the lowest tops. DFT tried 3 of the lowest paths, and a lower one may exist. Moves between sites and conformers are taken to be faster than the step. One calculator jumped between all these structures, which is the likely cause of any warning on its trajectory's energy.", "known_errors": ["Against 15 barriers of small molecules on Ru, Rh, Ir and NiAl, derived from measurements (three are those of functionals that match molecular beams, one of them RPBE), the mean absolute error was 0.41 eV (46% of the mean size) in rev-vdW-DF2, 0.50 (55%) in r²SCAN+rVV10, 0.35 (39%) in optB88-vdW and 0.16 (18%) in RPBE. On average rev-vdW-DF2 put the 7 from the gas 0.56 eV (77%) too low, the 5 splittings on the surface 0.29 eV (31%) too low and the 3 recombinations 0.28 eV (22%) too high. In rev-vdW-DF2, 29 differences between them of over 0.2 eV (0.87 on average) were 58% off, and 86% had the right sign. So rev-vdW-DF2 missed our pass mark (0.2 eV and 25%, with differences under 50% off and 85% right in sign). RPBE met it. Trends between faces are barely tested. No measured case had a halogen, a precursor or a large ligand, or was on Mo or a silicide.", "In all 26 whole reactions that were checked against tabulated enthalpies (of metal halides, carbonyls and RuO₄), all four methods put the way from the gaseous precursor to the film too far uphill, by a mean 1.6 to 1.9 eV a molecule (47% to 57% of the mean size). Their spread doesn't show this error, and how it's shared among the steps is unknown.", "A random 162 steps were searched again on PET-MAD alone, about three times as hard and from another seed. In rev-vdW-DF2 its top was over 0.1 eV lower (about 14% of a typical barrier) in 24, and that much higher in 11. Only 10 of the lower ones were converged saddles that lead to the products, and those were at most 0.5 eV lower.", "As a test of the program alone, VASP made r²SCAN+rVV10 single points on the same structures for 1099 steps of smaller fragments without spin. Its barriers differed from our DFT code's by a mean 0.004 eV (0.6% of their mean size), and by at most 0.03."], "outcome": "The top is a saddle that was converged on DFT's forces, with a negative curvature along its mode. DFT relaxations from its two sides gave the structures before and after it. Those could stop at 0.05 eV/Å, so either may be a shelf and no true minimum.", "reaction_energy_eV": {"rev-vdW-DF2": -0.27, "r²SCAN+rVV10": -0.32, "optB88-vdW": -0.23, "RPBE": -0.79, "range": "0.56 eV, 139% of their mean size (0.09 eV without RPBE)", "signs": "agree"}, "in_rev-vdW-DF2": {"apart": {"Pt(CH3)(Cp)*": "Pt to 3 Pt and 3 Si; C to 1 Si (×2)", "Pt(CH3)*": "Pt to 2 Pt and 2 Si", "(Cp)*": "C to 1 Si (×2); C to 1 Pt"}, "along_the_path": {"before": {"eV_against_the_top_on_the_structures_mesh": -0.1, "parting_Pt1–C10_Å": 2.21, "bonded": "Pt to 2 Pt and 2 Si; C to 1 Si (×2)"}, "top": {"eV_against_the_top_on_the_structures_mesh": 0.0, "parting_Pt1–C10_Å": 2.54, "bonded": "Pt to 2 Pt and 2 Si; C to 1 Si (×2)"}, "after": {"eV_against_the_top_on_the_structures_mesh": -0.64, "parting_Pt1–C10_Å": 3.83, "bonded": "Pt to 2 Pt and 2 Si; C to 1 Si"}}, "at_the_top": {"bonds_to_the_slab_Å": {"Pt1–Si(s)": [2.31, 2.41], "Pt1–Pt(s)": [2.86, 2.97], "C12–Si(s)": [2.24], "C14–Si(s)": [1.96]}, "own_bonds_Å": {"Pt1–C2": 2.08, "C6–C8": 1.37, "C8–C10": 1.43, "C10–C12": 1.45, "C6–C14": 1.5, "C12–C14": 1.54}, "bader_charge_e": -1.33, "bader_charges_e": {"Pt1": -0.55, "C2": -0.15, "C6": -0.04, "C8": -0.01, "C10": -0.08, "C12": -0.25, "C14": -0.57}, "work_function_eV": {"clean": 5.07, "with_it": 4.5}, "d_band_centre_of_the_bonded_atoms_when_clean_eV": -3.4, "largest_move_of_a_slab_atom_Å": 0.21, "wavenumbers_cm-1": "133i 36 61 74 96 113 121 128 166 168 251 260 505 537 611 618 718 736 765 772 786 838 902 910 949 977 1014 1039 1091 1132 1171 1229 1300 1359 1394 1410 1472 2884 2922 2996 3030 3060 3099 3105 3125", "structure_Å": "Pt1 0.00 0.00 1.45; C2 -1.16 -0.17 3.16; H3 -1.31 0.84 3.58; H4 -2.14 -0.60 2.92; H5 -0.64 -0.80 3.90; C6 3.60 2.44 1.99; H7 4.67 2.58 1.80; C8 3.02 1.33 2.52; H9 3.55 0.42 2.82; C10 1.61 1.54 2.66; H11 1.01 1.07 3.43; C12 1.26 2.77 1.99; H13 0.39 3.35 2.33; C14 2.58 3.50 1.71; H15 2.67 4.35 2.43; Pt(s) 1.10 -0.33 -1.17; Pt(s) -1.63 0.65 -0.95; Si(s) 0.49 1.91 0.07; Si(s) -0.80 -1.53 -0.08; Si(s) 2.74 4.28 -0.08"}}, "doubts": ["Some of these results are doubtful; see the notes after them."], "notes_on_the_results": {"doubts": ["Pt(CH3)(Cp)* moves an atom of the slab by 0.9 Å, so it doesn't simply lie on the face as that was cut."]}, "run_times": ["a search for a fragment's poses with the learned potential PET-MAD (111 atoms): 1,087 s on 16 vCPUs (AMD EPYC).", "a search for a step's saddles with the learned potential PET-MAD (111 atoms): 695 s on 16 vCPUs (Intel Xeon).", "rev-vdW-DF2 search for a saddle and its ends in our DFT code, with the learned potential PET-MAD choosing the steps (111 atoms): 1,379 s on 16 vCPUs (AMD EPYC).", "rev-vdW-DF2 relaxation of a slab in our DFT code (96 atoms): 43 s on 16 vCPUs (AMD EPYC).", "rev-vdW-DF2 single point on a slab in our DFT code, with a search for lower electronic states, 3 runs (96 to 111 atoms): 25 to 416 s each on 16 vCPUs (AMD EPYC, Intel Xeon).", "r²SCAN+rVV10 single point on a slab in our DFT code, with a search for lower electronic states, 2 runs (96 to 111 atoms): 137 to 157 s each on 16 vCPUs (AMD EPYC).", "optB88-vdW single point on a slab in our DFT code, with a search for lower electronic states, 2 runs (96 to 111 atoms): 42 to 149 s each on 16 vCPUs (AMD EPYC, Intel Xeon).", "RPBE single point on a slab in our DFT code, with a search for lower electronic states, 2 runs (96 to 111 atoms): 25 to 101 s each on 16 vCPUs (AMD EPYC, Intel Xeon).", "searches for saddles and their ends with a learned potential, and not DFT (111 atoms): 10 s on one shared H100.", "rev-vdW-DF2 force constants of an adsorbate by finite differences in our DFT code, 3 runs (111 atoms): 639 to 838 s each on 16 vCPUs (AMD EPYC)."]}